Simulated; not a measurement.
{"formula": "C18H12ClN2O2Rh", "space_group": "P-1", "property": "orbital make-up of the electronic states", "method": {"name": "r²SCAN+rVV10, with Löwdin's projections of the states", "program": "our DFT code", "known_error": "In our tests on 61 crystals, our DFT code and VASP agreed within 0.05 eV on a centre and 1 point on a share nine times in ten, but another choice of orbitals often changes a share by 10 to 60% of itself, and typically moves a centre by 0.1 eV, or by 0.3 for an early metal's d and 0.7 for a metal's p."}, "notes": ["Our DFT code projects the states on free atoms' orbitals, made orthogonal by Löwdin's method, and our own script averages over energy, so counts and shares are approximate.", "A shell's centre is the mean energy of the middle 80% of its filled states, over all its element's atoms, and its marks are the means around their 10% and 90% points. Its count includes its share of the bonds, so a formally empty shell has one too.", "Energies are from the valence-band top, and states are counted down to −12 eV. A shell may have gaps between its marks, so its centre is a mean and needn't be a level. Weight in a distant band can pull a mark far out, and the centre too.", "The shares of the highest filled and the lowest empty state are means over any states that are degenerate with them. Those within 0.3 eV can differ, since a flatter band nearby can outweigh that state.", "The rest of the states lies in shells that aren't named, such as most elements' outer s, or in no orbital, as between the atoms. Most metals' empty p shells aren't projected on, so their neighbours' counts and shares take in part of that weight.", "The remaining notes are on the crystal's structure and ground state.", "In a crystal of molecules, the gap in r²SCAN+rVV10 was typically 35 to 45% narrower than by G₀W₀ in our tests."], "caution": "Some of these results are doubtful; see the notes after them.", "values": {"filled_shells": {"N 2p": {"electrons_per_atom": 2.8, "centre_eV": -6.72, "lower_mark_eV": -10.5, "upper_mark_eV": -2.6}, "H 1s": {"electrons_per_atom": 0.7, "centre_eV": -6.38, "lower_mark_eV": -10.0, "upper_mark_eV": -4.0}, "Rh 4d": {"electrons_per_atom": 8.0, "centre_eV": -2.63, "lower_mark_eV": -7.5, "upper_mark_eV": -0.8}, "C 2p": {"electrons_per_atom": 2.7, "centre_eV": -5.51, "lower_mark_eV": -9.6, "upper_mark_eV": -1.7}, "O 2p": {"electrons_per_atom": 4.4, "centre_eV": -7.27, "lower_mark_eV": -10.0, "upper_mark_eV": -4.4}, "Cl 3p": {"electrons_per_atom": 5.6, "centre_eV": -2.51, "lower_mark_eV": -3.7, "upper_mark_eV": -1.5}}, "shares_within_0.3_eV_of_the_valence_band_top_percent": {"C 2p": 94, "Rh 4d": 2, "N 2p": 2, "Cl 3p": 1, "the rest": 1}, "shares_within_0.3_eV_of_the_conduction_band_bottom_percent": {"C 2p": 70, "O 2p": 8, "N 2p": 7, "Rh 4d": 4, "H 1s": 2, "Cl 3p": 1, "the rest": 8}, "shares_of_the_highest_filled_state_percent": {"C 2p": 94, "N 2p": 2, "Rh 4d": 2, "Cl 3p": 1, "O 2p": 1, "the rest": 1}, "shares_of_the_lowest_empty_state_percent": {"C 2p": 73, "N 2p": 7, "O 2p": 7, "Rh 4d": 3, "H 1s": 1, "Cl 3p": 1, "the rest": 7}}, "structure": {"cell": {"a": 6.89, "b": 9.082, "c": 13.867, "alpha": 94.87, "beta": 103.58, "gamma": 105.42}, "sites": [["N", "2i", 0.209, 0.0984, 0.1836], ["N", "2i", 0.2421, 0.2675, 0.0848], ["H", "2i", 0.1566, 0.8127, 0.3194], ["H", "2i", 0.1575, 0.0887, 0.3251], ["H", "2i", 0.189, 0.671, 0.1652], ["H", "2i", 0.1349, 0.4568, 0.0578], ["H", "2i", 0.2428, 0.8106, 0.0208], ["H", "2i", 0.243, 0.3895, 0.9648], ["H", "2i", 0.2861, 0.8112, 0.5671], ["H", "2i", 0.2873, 0.8503, 0.746], ["H", "2i", 0.3047, 0.029, 0.4707], ["H", "2i", 0.3158, 0.2861, 0.5523], ["H", "2i", 0.3173, 0.3266, 0.7312], ["H", "2i", 0.4116, 0.4949, 0.0824], ["Rh", "2i", 0.15, 0.3966, 0.2775], ["C", "2i", 0.0791, 0.5252, 0.3694], ["C", "2i", 0.1786, 0.8718, 0.2566], ["C", "2i", 0.1817, 0.022, 0.2629], ["C", "2i", 0.1977, 0.7922, 0.1684], ["C", "2i", 0.2273, 0.8676, 0.0893], ["C", "2i", 0.2077, 0.2471, 0.1748], ["C", "2i", 0.2378, 0.0249, 0.0975], ["C", "2i", 0.2621, 0.1356, 0.0344], ["C", "2i", 0.2597, 0.4119, 0.045], ["C", "2i", 0.2861, 0.1232, 0.9378], ["C", "2i", 0.2936, 0.9239, 0.6029], ["C", "2i", 0.2944, 0.9452, 0.7032], ["C", "2i", 0.3027, 0.0465, 0.5486], ["C", "2i", 0.2987, 0.1108, 0.8517], ["C", "2i", 0.3038, 0.0911, 0.7505], ["C", "2i", 0.3119, 0.1912, 0.5949], ["C", "2i", 0.3127, 0.2144, 0.6952], ["C", "2i", 0.3999, 0.4061, 0.3621], ["O", "2i", 0.0301, 0.6021, 0.4227], ["O", "2i", 0.4405, 0.5883, 0.5859], ["Cl", "2i", 0.1694, 0.6131, 0.8404]], "relaxed_in": "r²SCAN+rVV10", "starting_structure": "a measured one from the Crystallography Open Database"}, "ground_state": {"method": "r²SCAN+rVV10", "program": "our DFT code", "energy_above_hull_meV_per_atom": 297, "magnetic_order": "none"}, "notes_on_the_results": {"notes": ["What a shell has below the lowest energy that is counted, as in the 2s bands of N, O and F, is left out, so its count can be short. That limit may run through a band here, so the marks and centres of N 2p, H 1s and O 2p may depend on it.", "The remaining notes are on the crystal's structure and ground state.", "Its volume ends 7% smaller than in the measured structure from which it began. The calculation leaves out thermal and zero-point expansion."]}, "run_times": {"this_property": ["Our DFT code, r²SCAN+rVV10 single point with density of states (72 atoms, 36 k-points, 315-point k-mesh for the density of states): 6.3 min on 16 vCPUs (Intel Xeon)."]}}